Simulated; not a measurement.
{"formula": "C24H30O18P6Tb2", "space_group": "P-1", "property": "band gap", "method": {"name": "HSE06, without phonons or spin–orbit coupling", "program": "our DFT code", "known_error": "In our tests on crystals other than halides to which it gave 4 to 6 eV, HSE06 missed 14 measured band gaps by 0.4 eV on average, nearly always too narrow, and 28 edges of absorption by as much, either way."}, "notes": ["Real 4f levels can lie within the gap, and absorb light below it.", "Coordinates of k are in the reciprocal axes of the conventional cell.", "The remaining notes are on the crystal's structure and ground state.", "Tb is calculated as trivalent, with its 4f electrons held in the core, so their moment and levels are left out. Its PAW file is pslibrary's, regenerated with an added f projector that was set by agreement with VASP."], "values": {"band_gap_eV": 4.92, "gap_type": "indirect", "valence_top_at": "zone-boundary point k = (0.5, 0, 0)", "conduction_bottom_at": "zone-boundary point k = (0, 0.5, 0.5)", "least_direct_gap_eV": 5.02, "least_direct_gap_at": "Γ"}, "structure": {"cell": {"a": 8.929, "b": 9.316, "c": 12.034, "alpha": 67.91, "beta": 70.1, "gamma": 64.64}, "sites": [["Tb", "2i", 0.1579, 0.2023, 0.0065], ["H", "2i", 0.0388, 0.7465, 0.4985], ["H", "2i", 0.1025, 0.938, 0.7797], ["H", "2i", 0.0911, 0.867, 0.6057], ["H", "2i", 0.125, 0.3968, 0.3148], ["H", "2i", 0.173, 0.5416, 0.6938], ["H", "2i", 0.184, 0.0818, 0.4346], ["H", "2i", 0.2455, 0.7391, 0.3082], ["H", "2i", 0.2944, 0.5904, 0.2314], ["H", "2i", 0.3033, 0.2508, 0.6022], ["H", "2i", 0.3299, 0.8377, 0.9969], ["H", "2i", 0.3861, 0.4294, 0.7037], ["H", "2i", 0.3688, 0.9552, 0.7023], ["H", "2i", 0.416, 0.658, 0.894], ["H", "2i", 0.3967, 0.4687, 0.4359], ["H", "2i", 0.4206, 0.1854, 0.3166], ["C", "2i", 0.0208, 0.6382, 0.4996], ["C", "2i", 0.0708, 0.4424, 0.396], ["C", "2i", 0.0933, 0.5825, 0.3942], ["C", "2i", 0.1907, 0.674, 0.2826], ["C", "2i", 0.2236, 0.8391, 0.5587], ["C", "2i", 0.2873, 0.5509, 0.7009], ["C", "2i", 0.2754, 0.9606, 0.4633], ["C", "2i", 0.3409, 0.6826, 0.5964], ["C", "2i", 0.4455, 0.9306, 0.4045], ["C", "2i", 0.4366, 0.2254, 0.5578], ["C", "2i", 0.4997, 0.9366, 0.6975], ["C", "2i", 0.4891, 0.3476, 0.4634], ["P", "2i", 0.0584, 0.8275, 0.1776], ["P", "2i", 0.242, 0.5837, 0.8484], ["P", "2i", 0.4888, 0.0666, 0.1552], ["O", "2i", 0.0112, 0.2577, 0.8669], ["O", "2i", 0.0888, 0.0572, 0.7439], ["O", "2i", 0.1027, 0.751, 0.8552], ["O", "2i", 0.1588, 0.931, 0.0753], ["O", "2i", 0.1907, 0.4438, 0.9458], ["O", "2i", 0.3051, 0.1177, 0.1522], ["O", "2i", 0.3946, 0.0935, 0.8773], ["O", "2i", 0.4154, 0.5796, 0.8567], ["O", "2i", 0.4388, 0.7909, 0.9396]], "relaxed_in": "r²SCAN+rVV10", "starting_structure": "a measured one from the Crystallography Open Database"}, "ground_state": {"method": "r²SCAN+rVV10", "program": "our DFT code", "energy_above_hull_meV_per_atom": 87, "band_gap_eV": 4.16, "magnetic_order_without_4f_moments": "none"}, "notes_on_the_results": {"notes": ["The remaining notes are on the crystal's structure and ground state.", "Tb's filled 4f level can really lie above the anions' bands, and narrow the gap greatly. Tb₂O₃'s measured optical gap is 3.8 eV (quoted by Gillen et al., arXiv:1208.0503), while in our test HSE06 gave 5.1 with Tb's 4f shell frozen."]}, "run_times": {"this_property": ["Our DFT code, HSE06 single point with band energies (80 atoms, 8 k-points, bands at 5 k-points): 6.8 min on 32 vCPUs (AMD EPYC)."]}}